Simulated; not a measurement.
{"formula": "Zr4ZnSn", "space_group": "P4/mcc", "property": "Mössbauer parameters", "of": {"nucleus": "119Sn"}, "method": {"name": "r²SCAN", "program": "dft", "known_error": "In our tests its isomer shifts missed 27 measured ones by 0.12 mm/s on average, and its splittings were typically a quarter off, and too large for tin(II)."}, "notes": ["The parameters are for atoms at rest. Velocities are for the γ ray of 23.87 keV. The splitting has the sign of eQVzz, for the excited level's tabulated quadrupole moment Q of −132 mb (Stone, IAEA, INDC(NDS)-0833, 2021).", "The isomer shift is against CaSnO₃ or SnO₂, from the density at the nucleus by a straight line that is fitted to the measured shifts of 27 sites. How well it ranks similar crystals hasn't been tested.", "Spin–orbit coupling is left out, which can move the gradients at and beside Sn. In our tests it moved some heavy elements' by next to nothing, and Bi's in Bi₂Se₃ by over half."], "structure": {"cell": {"a": 6.779, "c": 5.626}, "sites": [["Zr", "8m", 0.1428, 0.3397, 0], ["Zn", "2a", 0, 0, 0.25], ["Sn", "2c", 0.5, 0.5, 0.25]], "relaxed_in": "r²SCAN", "starting_structure": "a calculated one from the Alexandria database"}, "values": {"sites": {"Sn": {"isomer_shift_mm_per_s": 1.74, "quadrupole_splitting_mm_per_s": -1.56, "Vzz_1e21_V_per_m2": 18.8, "asymmetry": 0, "Vzz_axis": "along c (towards a neighbouring Sn)"}}}, "ground_state": {"method": "r²SCAN", "program": "dft", "energy_above_hull_meV_per_atom": 68, "magnetic_order": "none"}, "notes_on_the_results": {"notes": ["By Löwdin's projections, Sn's valence shell holds 1.30 s and 3.19 p electrons, of which the p orbital along the axis of Vzz holds 0.85 electrons, and the two across it 1.17 each on average. These counts move charge from anions to cations, so they compare only between sites with like neighbours, and to about 0.03 electron. In our tests such counts followed large changes of a gradient, but not always those of about 10%. In a few test crystals an s electron was worth about +3.6 mm/s of shift, and a p electron −0.4."]}, "run_times": {"this_property": ["r²SCAN single point with electric field gradients (12 atoms, 700 k-points): 22 s on 16 vCPUs (Intel Xeon).", "r²SCAN single point with electric field gradients (12 atoms, 360 k-points): 35 s on 4 vCPUs (Intel Xeon).", "r²SCAN single point (12 atoms, 360 k-points): 53 s on 4 vCPUs (Intel Xeon).", "Together these used 12 vCPU-minutes."]}}